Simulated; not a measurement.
{"formula": "ZrSn", "space_group": "Pnma", "property": "Bader charges", "method": {"name": "r²SCAN, with Bader's analysis of the density", "program": "our DFT code", "known_error": "In our tests on over 100 crystals, our DFT code's and VASP's mean charges of an element differed by 0.01 e in the median, and by about 0.3 e at most, in perchlorates, where our DFT code's match a calculation with all the electrons."}, "notes": ["A Bader charge is not an oxidation state: in a salt it's usually smaller, and in an alloy it also counts how the atoms share the space.", "Our own script averages the atoms' charges, and gives any maximum of the density on a bond between two like atoms of a non-metal or metalloid to those atoms.", "Electrons between the atoms, as in an electride, count as an atom's unless the density has a maximum there.", "The values leave out spin–orbit coupling."], "values": {"mean_charges_e": {"Zr": 1.25, "Sn": -1.25}, "mean_basin_volumes_Å3": {"Zr": 17.5, "Sn": 28.5}}, "structure": {"cell": {"a": 7.45, "b": 4.302, "c": 5.74}, "sites": [["Zr", "4c", 0.1813, 0.25, 0.1409], ["Sn", "4c", 0.0485, 0.25, 0.6664]], "relaxed_in": "r²SCAN", "starting_structure": "a calculated one from the Alexandria database"}, "ground_state": {"method": "r²SCAN", "program": "our DFT code", "energy_above_hull_meV_per_atom": 88, "magnetic_order": "none"}, "run_times": {"this_property": ["Our DFT code, r²SCAN single point with Bader charges (8 atoms, 480 k-points): 40 s on 4 vCPUs (Intel Xeon)."]}}